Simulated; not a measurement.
{"formula": "CaMg3Pd", "space_group": "Cmmm", "property": "relaxed structure and formation energy", "method": {"name": "r²SCAN", "program": "dft", "known_error": "On alloys and other crystals with few anions or none in our tests, it missed measured formation enthalpies by 0.05 eV per atom and volumes by 1.5% on average. Its competing phases and elements may have used any of our builds. Put on one zero, their energies agreed within 0.13 meV per atom in nine of ten, but about one magnetic run in fifty ended in another state."}, "notes": ["A learned potential took the relaxation's first steps, and DFT finished it. No distortion of lower symmetry was looked for, except any that an order of spins or orbitals brings, so the crystal may be unstable against one.", "The hull is built from a list of measured and predicted phases of these elements, in the same method. Most of those were relaxed by a learned potential and then loosely by DFT, which in a few left the potential's cell as it was.", "In our tests the cohesive energies of 22 transition metals missed by 0.4 eV per atom on average, and a compound carries its elements' errors in proportion.", "The states at the Fermi level are averaged over about 0.1 eV.", "A label such as Mg1 counts that element's sites, in the structure's order.", "The formation energy is relative to fcc Ca, hcp Mg and fcc Pd (ferromagnetic in r²SCAN, unlike the real metal; the moments lower that metal by about 10 meV per Pd atom)."], "structure": {"cell": {"a": 8.652, "b": 12.667, "c": 4.253}, "sites": [["Ca", "4i", 0, 0.2934, 0], ["Mg", "2a", 0, 0, 0], ["Mg", "2c", 0.5, 0, 0.5], ["Mg", "8q", 0.1968, 0.1225, 0.5], ["Pd", "4g", 0.3104, 0, 0]], "relaxed_in": "r²SCAN", "before_relaxation": {"source": "a calculated one from the Alexandria database", "space_group": "Cmmm", "cell": {"a": 8.66, "b": 12.746, "c": 4.266}, "sites": [["Ca", "4i", 0, 0.293, 0], ["Mg", "2a", 0, 0, 0], ["Mg", "2c", 0.5, 0, 0.5], ["Mg", "8q", 0.1969, 0.1246, 0.5], ["Pd", "4g", 0.3095, 0, 0]]}}, "values": {"formation_energy_eV_per_atom": -0.383, "energy_above_hull_meV_per_atom": 9, "cohesive_energy_eV_per_atom": 2.65, "band_gap_eV": 0.0, "states_at_fermi_level_per_eV_per_atom": 0.51, "unenhanced_sommerfeld_coefficient_mJ_per_K2_per_mol_of_atoms": 1.2, "density_g_per_cm3": 3.13, "volume_Å3_per_atom": 23.3, "magnetic_order": "none", "dimensions_of_bonding": 3, "is_polar": false, "nearest_neighbours_Å": {"Mg–Pd": 2.69, "Ca–Pd": 3.09}, "neighbours": {"Ca": "2 Pd at 3.09 Å and 11 Mg at 3.37 to 3.72 Å", "Mg1": "2 Pd at 2.69 Å (180° apart), 8 Mg at 3.14 Å and 2 Ca at 3.72 Å", "Mg2": "4 Pd at 2.69 Å, 4 Mg at 3.05 Å and 4 Ca at 3.37 Å [distorted icosahedron]", "Mg3": "2 Pd at 2.81 Å, 6 Mg at 3.05 to 3.41 Å and 4 Ca (2 at 3.48 and 2 at 3.54 Å)", "Pd": "7 Mg (3 at 2.69 and 4 at 2.81 Å) and 2 Ca at 3.09 Å"}, "shortest_distances_of_other_pairs_Å": {"Pd–Pd": 3.28}, "lowest_mixture_of_other_formulas": [{"formula": "CaMg2Pd", "space_group": "Cmcm", "share_of_atoms": 0.585, "formation_energy_eV_per_atom": -0.476, "structure_is_by_analogy": true}, {"formula": "Mg26Pd7", "space_group": "Fm-3", "share_of_atoms": 0.254, "formation_energy_eV_per_atom": -0.366, "structure_is_by_analogy": true}, {"formula": "CaMg2", "space_group": "P6_3/mmc", "share_of_atoms": 0.162, "formation_energy_eV_per_atom": -0.131, "structure_is_from": "the Materials Project"}], "energy_above_that_mixture_meV_per_atom": 9}, "notes_on_the_results": {"notes": ["Another structure of this formula, one from Alexandria in space group Pnma, lies 5 meV per atom above the crystal, which counts as a tie, and has nearly the same volume.", "No moments survive from a start with parallel spins."]}, "run_times": {"relaxation_and_ground_state": ["The learned potential PET-MAD, first guess at the structure, which DFT may not use (10 atoms): 9 s on 4 vCPUs (AMD EPYC).", "r²SCAN single point, 4 runs (10 atoms): from 10 s (128 k-points, light settings) to 19 s (384 k-points) on 4 vCPUs (AMD EPYC), summing to 58 s.", "r²SCAN relaxation, 2 runs (10 atoms, 5 steps): 8 s (168 k-points) and 13 s (384 k-points) on 16 vCPUs (AMD EPYC).", "r²SCAN single point with band energies (10 atoms, 180 k-points, bands at 183 k-points): 12 s on 16 vCPUs (AMD EPYC).", "Together these used 13 vCPU-minutes."]}}